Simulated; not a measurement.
{"formula": "YTa(PO4)2(SO4)", "space_group": "Cc", "property": "large polarons", "method": {"name": "r²SCAN, by Fröhlich's model and Feynman's solution of it, from the band masses, the Born charges and the vibrations at Γ", "program": "dft", "known_error": "In our tests on six simple semiconductors and halides, the electrons' coupling lay within 20% of the value that follows from measurements in five (listed by Devreese, arXiv:cond-mat/0004497) and was half of it in CuCl (whose measured phonon we took from memory), and holes, edges of d or f bands and compounds of Pb, Bi or Po weren't tested."}, "notes": ["Spin–orbit coupling is left out. Where an edge is made of the levels of Ta, other than s levels, it can change that carrier's mass severalfold, and the other values change with the mass.", "Masses are in electron masses, at the polar phonons' energy from each band edge, and α is the Fröhlich coupling. The model leaves out short-range forces, which can trap a carrier whatever its α.", "Here k is in the reciprocal vectors of the cell that is given.", "The remaining notes are on the crystal's structure and ground state.", "In a wide-gap oxide of Ti, V, Nb, Ta, Mo or W, the gap in r²SCAN is typically 0 to 15% below the measured edge of absorption, by our tests."], "caution": "Some of these results are doubtful; see the notes after them.", "values": {"electron_frohlich_coupling": 8.11, "electron_polaron_binding_meV": null, "electron_polaron_mass_m_e": null, "hole_frohlich_coupling": 8.32, "hole_polaron_binding_meV": null, "hole_polaron_mass_m_e": null, "mean_longitudinal_polar_phonon_meV": 73}, "structure": {"cell": {"a": 15.49, "b": 8.919, "c": 9.241, "beta": 124.73}, "sites": [["Y", "4a", -0.0028, 0.2492, -0.008], ["Ta", "4a", 0.2169, 0.2606, 0.6487], ["P", "4a", 0.127, 0.4715, 0.8352], ["P", "4a", 0.4659, 0.3663, 0.8308], ["S", "4a", 0.2442, 0.0811, 0.3408], ["O", "4a", 0.0519, 0.4377, 0.1772], ["O", "4a", 0.0778, 0.3578, 0.8857], ["O", "4a", 0.0671, 0.2121, 0.491], ["O", "4a", 0.1606, 0.1615, 0.1894], ["O", "4a", 0.2019, 0.4212, 0.4962], ["O", "4a", 0.2028, 0.3874, 0.7992], ["O", "4a", 0.2306, 0.084, 0.8046], ["O", "4a", 0.2407, 0.105, 0.4973], ["O", "4a", 0.345, 0.1248, 0.377], ["O", "4a", 0.3688, 0.2773, 0.7996], ["O", "4a", 0.4601, 0.4744, 0.3763], ["O", "4a", 0.4646, 0.3523, 0.6689]], "relaxed_in": "r²SCAN", "starting_structure": "a calculated one from the Materials Project"}, "ground_state": {"method": "r²SCAN", "program": "dft", "energy_above_hull_meV_per_atom": 36, "magnetic_order": "none"}, "notes_on_the_results": {"notes": ["ε∞ is 2.76 and ε₀ is 8.67, and 1/ε∞ − 1/ε₀, as a mean over directions, is 0.247. The longitudinal polar modes that screen most lie between 36 and 160 meV. One mean stands for them only roughly.", "Electrons, at the zone-boundary point k = (1, 0, 0): the conductivity mass is 5.5, and α uses ⟨√m⟩² = 5.3. Summed over the polar modes, α is 8.11, and with a mean phonon of 74 meV the length √(ħ/2mω) is 3.1 Å. The polaron is bound by 728 meV, and its mass is 340. With the band's anisotropy, the coupling adds to the polaron's mass, to first order, as α = 10.72 would in a round band. By direction and band, the masses run from about 2.0 to 36 or more, so one mass stands for them only roughly. The polaron's binding and mass count as no value, since so strongly coupled a carrier may well trap itself and hop, which a large polaron's model doesn't describe. Many carriers would lie further from the edge than the band was followed, so the conductivity mass and the polaron's mass are rough.", "Holes, at the zone-boundary point k = (1, 0, 0): the conductivity mass is 5.2, and α uses ⟨√m⟩² = 5.5. Summed over the polar modes, α is 8.32, and with a mean phonon of 73 meV the length √(ħ/2mω) is 3.1 Å. The polaron is bound by 750 meV, and its mass is 330. With the band's anisotropy, the coupling adds to the polaron's mass, to first order, as α = 11.15 would in a round band. By direction and band, the masses run from about 1.9 to 14 or more, so one mass stands for them only roughly. The polaron's binding and mass count as no value, since so strongly coupled a carrier may well trap itself and hop, which a large polaron's model doesn't describe. Many carriers would lie further from the edge than the band was followed, so the conductivity mass and the polaron's mass are rough.", "Each band within 0.12 eV of an edge is calculated out to 0.4 Å⁻¹ from it, and interpolated smoothly between the calculated directions. The conductivity mass is from the carriers' mean squared speed in those bands, by Boltzmann's weights. Their kT is set to two fifths of the phonons' energy, so that a parabolic band's current would be carried at that energy.", "For the coupling and the range of masses, a band is taken as a parabola in each direction, which understates α and the polaron's mass where it flattens further out. Where it doesn't reach the phonons' energy, the parabola is fitted where it comes nearest to that, and is rough. In the coupling, a split-off band counts by its Boltzmann factor at 300 K, or is left out if it's over 0.04 eV away and flat in some direction. A polaron's mass is the conductivity mass times the factor that Feynman's whole solution gives for the ellipsoid that best fits its band.", "The lowest vibration at Γ, at 22 cm⁻¹, is too near zero to tell whether the crystal would distort."]}, "run_times": {"this_property": ["r²SCAN DFPT Γ-point phonons, permittivity and Born charges with their ground state (34 atoms, 24 k-points, further k-points of its own for the field's response): 2.1 min on 16 vCPUs (AMD EPYC).", "r²SCAN single point with band energies, 3 runs (34 atoms, 24 k-points): from 15 s (bands at 10 k-points) to 43 s (bands at 105 k-points) on 16 vCPUs, summing to 80 s.", "Together these used 55 vCPU-minutes."]}}